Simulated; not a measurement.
{"material": "Rh(001) on Y₂SiO₅(001) (X2 oxyorthosilicate structure)", "family": "metal films on oxides and halides", "design": {"metal": "Rh(001)", "substrate": "Y2SiO5(001)"}, "interface": "Rh(001) on Y₂SiO₅(001) (X2 oxyorthosilicate structure)", "metal_structure": "fcc", "model": "A clean film on a clean face, at 0 K. It is strained to a common cell with at least six of its atoms to a layer, and never to a smaller one or a multiple of that, even where the two lattices match, so it usually meets the face at many different sites. The work of adhesion is the work to part them, or twice the metal's surface energy if that is less. The contact angle follows from it by the Young–Dupré equation.", "method": "r²SCAN+rVV10 with PAW at 450 eV, in the DFT code. The learned potential PET-MAD searched for the face's reconstruction and the film's placing, and DFT relaxed the lowest that it found, with the ceramic's lower half held and the film's outer layers rigid. There is no dipole correction. Each material's crystal and surface energy, and an insulator's band edges, were calculated once beforehand, and aren't among this design's timed runs.", "check_against_measurements": {"summary": "The work of adhesion was compared with published wetting, mostly read at second hand (Harding 1970, Ogino 1973, Li 1992, Gladkikh 2015, and others). Nearly all is of liquid drops, whose works were divided by 0.78, the median ratio of the liquids' measured tensions to the calculated surface energies. On 46 pairs, changes were 0.73 J/m² off, against 0.84 for predicting none, but changes of substrate alone were no better than predicting none, and Fe, Co and Ni on silica came out about 1 J/m² too low. So the least change is supported only for a change of metal. A single contact angle, fitted to all pairs, does better, at 0.60. Pairs that reacted in the laboratory were left out, though some are allowed here, such as Ti on MgO. The angle was not scored, and the height and the barrier are unchecked. Three pairs that were found later, on Y₂O₃ and BaTiO₃, were missed by 0.4 to 0.6 J/m², and leave those figures nearly as they are. Only 16 of the listed crystals were compared, so the rest are unchecked, as are films of Sb, Bi and compounds.", "properties": {"work of adhesion": {"bar": "missed, with an error in a change of 0.73 J/m² where at most 0.45 was allowed, and 73% of signs right where 80% were needed", "least_change_taken_as_resolved": "0.8 J/m²"}}, "failed": {"a work of adhesion's change between two substrates": "an error in a change of 0.68 J/m², against a bar of 0.45 and 0.60 for predicting no change"}}, "work_of_adhesion_J_per_m2": 1.34, "work_to_part_J_per_m2": 1.34, "work_to_part_before_sides_relax_J_per_m2": 1.72, "work_to_part_by_PET_MAD_J_per_m2": 0.9, "given_back_as_sides_relax_J_per_m2": {"film": 0.15, "ceramic": 0.22}, "contact_angle_degrees": 124, "metal_surface_energy_J_per_m2": 3.08, "ceramic_surface_energy_mean_of_both_faces_J_per_m2": 1.57, "first_layer_above_highest_ceramic_atom_angstrom": 2.03, "first_layer_to_nearest_ceramic_atom": {"Rh–Y": {"least_angstrom": 2.61, "mean_angstrom": 3.28, "film_atoms": 20, "film_atoms_near_the_least": 5, "near_means_within_angstrom": 0.35}, "Rh–O": {"least_angstrom": 2.05, "mean_angstrom": 2.81, "film_atoms": 20, "film_atoms_near_the_least": 7, "near_means_within_angstrom": 0.35}, "Rh–Si": {"least_angstrom": 3.25, "mean_angstrom": 4.11, "film_atoms": 20, "film_atoms_near_the_least": 5, "near_means_within_angstrom": 0.35}}, "in_the_top_angstrom_of_a_cell_of_the_bare_face": "4 O and 1 Y", "area_angstrom2": 144.6, "film_principal_strains": [0.0503, -0.0407], "angle_as_laid_between_film_shortest_in_plane_bond_and_face_shortest_repeat_degrees": 23.3, "k_mesh": [3, 2, 1], "electron_barrier_with_HSE06_edges_eV": 3.68, "ceramic_HSE06_gap_on_its_mesh_eV": 6.59, "barrier_range_over_the_middle_atoms_eV": 0.81, "barrier_definition": "The bulk's HSE06 conduction edge, lined up on the electrostatic potential at the slab's middle atoms, less the slab's r²SCAN+rVV10 Fermi level. The range is the span of those atoms' line-ups. That span is between single sites of a thin, relaxed slab, and isn't the mean's error. In 173 test designs the innermost atoms alone moved the mean by at most about 0.25 eV.", "bulk_HSE06_and_r2SCAN_edges_seconds_on_16_CPUs": 223, "crystals": ["Y₂SiO₅ is indexed in C2/c, with a = 14.403 Å, b = 6.693 Å, c = 10.373 Å, β = 122.2°, as DFT relaxed it. It started from the Crystallography Open Database's entry 1542007, which PET-MAD relaxed first."], "structure_relaxed_by_PET_MAD": {"cell_angstrom": [[-5.12, -6.069, 0.0], [13.582, -12.139, 0.0], [0.0, 0.0, 26.393]], "elements": ["Y", "Y", "Y", "O", "O", "O", "O", "O", "O", "O", "O", "O", "Y", "Y", "Y", "O", "O", "O", "O", "O", "O", "Si", "Si", "Si", "Si", "Si", "Si", "O", "O", "O", "O", "O", "O", "Y", "Y", "Y", "O", "O", "O", "O", "O", "O", "O", "O", "O", "Y", "Y", "Y", "Y", "Y", "Y", "O", "O", "O", "O", "O", "O", "O", "O", "O", "Y", "Y", "Y", "O", "O", "O", "O", "O", "O", "Si", "Si", "Si", "Si", "Si", "Si", "O", "O", "O", "O", "O", "O", "Y", "Y", "Y", "O", "O", "O", "O", "O", "O", "O", "O", "O", "Y", "Y", "Y", "Rh", "Rh", "Rh", "Rh", "Rh", "Rh", "Rh", "Rh", "Rh", "Rh", "Rh", "Rh", "Rh", "Rh", "Rh", "Rh", "Rh", "Rh", "Rh", "Rh", "Rh", "Rh", "Rh", "Rh", "Rh", "Rh", "Rh", "Rh", "Rh", "Rh", "Rh", "Rh", "Rh", "Rh", "Rh", "Rh", "Rh", "Rh", "Rh", "Rh", "Rh", "Rh", "Rh", "Rh", "Rh", "Rh", "Rh", "Rh", "Rh", "Rh", "Rh", "Rh", "Rh", "Rh", "Rh", "Rh", "Rh", "Rh", "Rh", "Rh", "Rh", "Rh", "Rh", "Rh", "Rh", "Rh", "Rh", "Rh", "Rh", "Rh", "Rh", "Rh", "Rh", "Rh", "Rh", "Rh", "Rh", "Rh", "Rh", "Rh"], "positions_angstrom": [[-3.881, -7.128, 5.669], [6.88, -13.198, 5.669], [4.06, -7.128, 5.669], [1.814, -6.316, 5.5], [12.575, -12.386, 5.5], [4.635, -12.386, 5.5], [2.164, -2.97, 5.752], [7.805, -15.109, 5.752], [4.985, -9.04, 5.752], [4.792, -5.138, 6.25], [-3.149, -5.138, 6.25], [7.612, -11.208, 6.25], [3.616, -10.495, 6.514], [0.795, -4.426, 6.514], [11.556, -10.495, 6.514], [-0.164, -7.99, 6.462], [10.597, -14.059, 6.462], [7.777, -7.99, 6.462], [2.528, -8.464, 6.711], [-0.293, -2.395, 6.711], [5.348, -14.534, 6.711], [1.278, -7.388, 6.63], [12.039, -13.457, 6.63], [4.098, -13.457, 6.63], [5.435, -5.522, 7.696], [-2.506, -5.522, 7.696], [8.255, -11.592, 7.696], [-2.897, -7.14, 7.769], [7.864, -13.209, 7.769], [5.044, -7.14, 7.769], [1.891, -11.301, 7.824], [-0.93, -5.231, 7.824], [9.832, -11.301, 7.824], [-1.562, -9.077, 7.683], [9.199, -15.147, 7.683], [6.379, -9.077, 7.683], [1.5, -6.542, 8.027], [12.261, -12.612, 8.027], [4.32, -12.612, 8.027], [4.325, -9.806, 8.432], [1.505, -3.737, 8.432], [7.146, -15.876, 8.432], [4.541, -4.798, 8.832], [-3.4, -4.798, 8.832], [7.361, -10.867, 8.832], [3.204, -7.774, 9.018], [0.383, -1.705, 9.018], [6.024, -13.844, 9.018], [3.332, -11.306, 9.642], [0.498, -5.248, 9.634], [11.252, -11.32, 9.638], [-0.889, -8.288, 9.649], [9.849, -14.391, 9.66], [7.057, -8.333, 9.695], [2.222, -9.33, 10.332], [-0.628, -3.25, 10.351], [10.108, -9.319, 10.373], [2.235, -6.49, 10.633], [13.033, -12.51, 10.59], [5.171, -12.373, 10.543], [0.149, -9.972, 10.963], [-2.694, -3.943, 10.971], [8.045, -10.062, 11.018], [1.82, -1.802, 10.836], [7.442, -13.98, 10.868], [4.645, -7.861, 10.818], [6.571, -5.958, 10.87], [-1.387, -5.949, 10.854], [9.365, -12.057, 10.861], [-1.723, -7.572, 10.834], [9.021, -13.676, 10.849], [6.226, -7.584, 10.859], [5.268, -11.786, 12.053], [2.477, -5.657, 12.013], [13.238, -11.776, 12.026], [3.993, -10.742, 12.037], [1.2, -4.637, 11.938], [11.936, -10.784, 11.979], [3.925, -5.088, 12.246], [-4.046, -5.087, 12.306], [6.685, -11.209, 12.478], [3.112, -8.679, 12.285], [0.28, -2.662, 12.303], [5.915, -14.879, 12.339], [-0.921, -8.105, 12.156], [9.837, -14.221, 12.16], [6.966, -8.112, 12.22], [1.483, -9.961, 12.991], [-1.313, -4.034, 13.026], [9.407, -10.224, 12.973], [1.938, -6.757, 13.145], [12.69, -12.956, 13.083], [4.641, -13.051, 12.962], [2.4, -12.119, 12.969], [-0.364, -6.08, 12.946], [10.404, -12.218, 12.974], [-3.72, -6.875, 15.273], [-6.388, -9.924, 15.067], [-3.692, -9.574, 15.25], [-1.089, -9.197, 15.209], [-6.29, -12.63, 15.439], [-3.546, -12.377, 15.206], [-0.911, -11.979, 15.235], [1.656, -11.775, 15.49], [-3.586, -15.364, 14.955], [-0.929, -14.663, 15.286], [1.777, -14.438, 15.236], [4.52, -13.749, 15.035], [-0.849, -17.281, 15.312], [1.828, -17.224, 15.14], [4.364, -16.39, 15.008], [7.039, -16.519, 15.261], [1.96, -19.93, 15.265], [4.467, -19.553, 15.32], [-6.386, -7.136, 15.176], [-9.073, -10.162, 15.206], [-5.156, -5.64, 17.086], [-7.666, -8.63, 17.035], [-5.071, -8.374, 17.075], [-2.448, -8.09, 17.135], [-7.653, -11.307, 17.102], [-4.972, -11.091, 17.036], [-2.35, -10.808, 17.086], [0.236, -10.446, 17.125], [-4.823, -13.88, 17.049], [-2.243, -13.492, 17.138], [0.364, -13.242, 17.127], [3.063, -12.987, 17.128], [-2.219, -16.18, 17.121], [0.464, -15.928, 17.103], [3.054, -15.689, 17.113], [5.648, -15.269, 17.03], [0.547, -18.62, 17.093], [3.151, -18.342, 17.117], [5.762, -18.011, 17.009], [3.23, -21.144, 17.14], [-3.789, -6.835, 18.999], [-6.35, -9.869, 18.999], [-3.711, -9.566, 18.999], [-1.073, -9.262, 18.999], [-6.271, -12.601, 18.999], [-3.633, -12.297, 18.999], [-0.995, -11.994, 18.999], [1.643, -11.69, 18.999], [-3.555, -15.028, 18.999], [-0.917, -14.725, 18.999], [1.721, -14.421, 18.999], [4.36, -14.118, 18.999], [-0.839, -17.456, 18.999], [1.8, -17.153, 18.999], [4.438, -16.849, 18.999], [7.076, -16.546, 18.999], [1.878, -19.884, 18.999], [4.516, -19.58, 18.999], [-6.428, -7.138, 18.999], [-8.988, -10.173, 18.999], [-5.147, -5.621, 20.893], [-7.708, -8.656, 20.893], [-5.069, -8.352, 20.893], [-2.431, -8.049, 20.893], [-7.63, -11.387, 20.893], [-4.991, -11.083, 20.893], [-2.353, -10.78, 20.893], [0.285, -10.476, 20.893], [-4.913, -13.814, 20.893], [-2.275, -13.511, 20.893], [0.363, -13.208, 20.893], [3.002, -12.904, 20.893], [-2.197, -16.242, 20.893], [0.441, -15.939, 20.893], [3.08, -15.635, 20.893], [5.718, -15.332, 20.893], [0.519, -18.67, 20.893], [3.158, -18.367, 20.893], [5.796, -18.063, 20.893], [3.236, -21.098, 20.893]]}, "structure_relaxed_by_DFT": {"cell_angstrom": [[-5.12, -6.069, 0.0], [13.582, -12.139, 0.0], [0.0, 0.0, 26.393]], "elements": ["Y", "Y", "Y", "O", "O", "O", "O", "O", "O", "O", "O", "O", "Y", "Y", "Y", "O", "O", "O", "O", "O", "O", "Si", "Si", "Si", "Si", "Si", "Si", "O", "O", "O", "O", "O", "O", "Y", "Y", "Y", "O", "O", "O", "O", "O", "O", "O", "O", "O", "Y", "Y", "Y", "Y", "Y", "Y", "O", "O", "O", "O", "O", "O", "O", "O", "O", "Y", "Y", "Y", "O", "O", "O", "O", "O", "O", "Si", "Si", "Si", "Si", "Si", "Si", "O", "O", "O", "O", "O", "O", "Y", "Y", "Y", "O", "O", "O", "O", "O", "O", "O", "O", "O", "Y", "Y", "Y", "Rh", "Rh", "Rh", "Rh", "Rh", "Rh", "Rh", "Rh", "Rh", "Rh", "Rh", "Rh", "Rh", "Rh", "Rh", "Rh", "Rh", "Rh", "Rh", "Rh", "Rh", "Rh", "Rh", "Rh", "Rh", "Rh", "Rh", "Rh", "Rh", "Rh", "Rh", "Rh", "Rh", "Rh", "Rh", "Rh", "Rh", "Rh", "Rh", "Rh", "Rh", "Rh", "Rh", "Rh", "Rh", "Rh", "Rh", "Rh", "Rh", "Rh", "Rh", "Rh", "Rh", "Rh", "Rh", "Rh", "Rh", "Rh", "Rh", "Rh", "Rh", "Rh", "Rh", "Rh", "Rh", "Rh", "Rh", "Rh", "Rh", "Rh", "Rh", "Rh", "Rh", "Rh", "Rh", "Rh", "Rh", "Rh", "Rh", "Rh"], "positions_angstrom": [[-3.881, -7.128, 5.669], [6.88, -13.198, 5.669], [4.06, -7.128, 5.669], [1.814, -6.316, 5.5], [12.575, -12.386, 5.5], [4.635, -12.386, 5.5], [2.164, -2.97, 5.752], [7.805, -15.109, 5.752], [4.985, -9.04, 5.752], [4.792, -5.138, 6.25], [-3.149, -5.138, 6.25], [7.612, -11.208, 6.25], [3.616, -10.495, 6.514], [0.795, -4.426, 6.514], [11.556, -10.495, 6.514], [-0.164, -7.99, 6.462], [10.597, -14.059, 6.462], [7.777, -7.99, 6.462], [2.528, -8.464, 6.711], [-0.293, -2.395, 6.711], [5.348, -14.534, 6.711], [1.278, -7.388, 6.63], [12.039, -13.457, 6.63], [4.098, -13.457, 6.63], [5.435, -5.522, 7.696], [-2.506, -5.522, 7.696], [8.255, -11.592, 7.696], [-2.897, -7.14, 7.769], [7.864, -13.209, 7.769], [5.044, -7.14, 7.769], [1.891, -11.301, 7.824], [-0.93, -5.231, 7.824], [9.832, -11.301, 7.824], [-1.562, -9.077, 7.683], [9.199, -15.147, 7.683], [6.379, -9.077, 7.683], [1.5, -6.542, 8.027], [12.261, -12.612, 8.027], [4.32, -12.612, 8.027], [4.325, -9.806, 8.432], [1.505, -3.737, 8.432], [7.146, -15.876, 8.432], [4.541, -4.798, 8.832], [-3.4, -4.798, 8.832], [7.361, -10.867, 8.832], [3.204, -7.774, 9.018], [0.383, -1.705, 9.018], [6.024, -13.844, 9.018], [3.336, -11.301, 9.64], [0.5, -5.248, 9.621], [11.253, -11.32, 9.624], [-0.886, -8.304, 9.646], [9.853, -14.382, 9.64], [7.065, -8.352, 9.702], [2.206, -9.339, 10.318], [-0.634, -3.237, 10.33], [10.083, -9.31, 10.37], [2.271, -6.472, 10.602], [13.082, -12.449, 10.543], [5.236, -12.341, 10.559], [0.141, -9.986, 10.966], [-2.684, -3.935, 10.948], [8.058, -10.067, 11.014], [1.819, -1.807, 10.824], [7.44, -13.997, 10.858], [4.643, -7.89, 10.807], [6.557, -5.979, 10.856], [-1.4, -5.958, 10.822], [9.342, -12.061, 10.843], [-1.724, -7.584, 10.822], [9.017, -13.686, 10.832], [6.22, -7.606, 10.857], [5.244, -11.793, 12.086], [2.467, -5.665, 12.0], [13.254, -11.746, 11.994], [3.981, -10.744, 12.018], [1.2, -4.639, 11.89], [11.943, -10.765, 11.944], [3.916, -5.118, 12.316], [-4.046, -5.051, 12.358], [6.647, -11.21, 12.614], [3.102, -8.675, 12.268], [0.301, -2.661, 12.288], [5.911, -14.87, 12.336], [-0.932, -8.114, 12.152], [9.838, -14.231, 12.138], [6.951, -8.138, 12.229], [1.468, -9.955, 12.958], [-1.323, -4.012, 12.946], [9.428, -10.232, 12.966], [1.888, -6.781, 13.092], [12.702, -12.956, 13.01], [4.6, -13.057, 12.973], [2.385, -12.126, 12.934], [-0.389, -6.065, 12.894], [10.433, -12.239, 12.907], [-3.786, -6.857, 15.17], [-6.416, -9.869, 14.983], [-3.759, -9.538, 15.17], [-1.154, -9.199, 15.114], [-6.349, -12.588, 15.342], [-3.629, -12.274, 15.13], [-0.996, -11.988, 15.098], [1.572, -11.705, 15.373], [-3.658, -15.265, 14.899], [-1.002, -14.683, 15.184], [1.64, -14.402, 15.096], [4.325, -13.97, 15.065], [-0.906, -17.359, 15.235], [1.688, -17.245, 14.872], [4.309, -16.665, 15.009], [7.009, -16.474, 15.177], [1.848, -19.884, 15.183], [4.419, -19.541, 15.224], [-6.449, -7.106, 15.087], [-9.086, -10.157, 15.074], [-5.2, -5.601, 16.978], [-7.724, -8.614, 16.941], [-5.125, -8.335, 16.99], [-2.502, -8.058, 17.031], [-7.701, -11.281, 17.003], [-5.031, -11.048, 16.951], [-2.401, -10.777, 16.988], [0.178, -10.412, 17.028], [-4.893, -13.855, 16.946], [-2.307, -13.476, 17.017], [0.298, -13.213, 17.003], [2.981, -12.892, 17.039], [-2.25, -16.15, 17.01], [0.442, -15.923, 16.965], [3.037, -15.541, 16.98], [5.655, -15.274, 16.981], [0.493, -18.617, 16.99], [3.1, -18.22, 16.94], [5.731, -18.006, 16.924], [3.189, -21.104, 17.014], [-3.836, -6.796, 18.884], [-6.396, -9.83, 18.884], [-3.758, -9.527, 18.884], [-1.12, -9.223, 18.884], [-6.318, -12.561, 18.884], [-3.68, -12.258, 18.884], [-1.042, -11.954, 18.884], [1.597, -11.651, 18.884], [-3.602, -14.989, 18.884], [-0.964, -14.686, 18.884], [1.675, -14.382, 18.884], [4.313, -14.079, 18.884], [-0.886, -17.417, 18.884], [1.753, -17.114, 18.884], [4.391, -16.81, 18.884], [7.029, -16.506, 18.884], [1.831, -19.845, 18.884], [4.469, -19.541, 18.884], [-6.474, -7.099, 18.884], [-9.034, -10.134, 18.884], [-5.194, -5.582, 20.778], [-7.754, -8.616, 20.778], [-5.116, -8.313, 20.778], [-2.478, -8.009, 20.778], [-7.676, -11.348, 20.778], [-5.038, -11.044, 20.778], [-2.4, -10.741, 20.778], [0.238, -10.437, 20.778], [-4.96, -13.775, 20.778], [-2.322, -13.472, 20.778], [0.316, -13.168, 20.778], [2.955, -12.865, 20.778], [-2.244, -16.203, 20.778], [0.394, -15.9, 20.778], [3.033, -15.596, 20.778], [5.671, -15.293, 20.778], [0.473, -18.631, 20.778], [3.111, -18.327, 20.778], [5.749, -18.024, 20.778], [3.189, -21.059, 20.778]]}, "run_times": ["search of a film's placings with PET-MAD (176 atoms): 173 s on 16 vCPUs (AMD EPYC).", "r²SCAN+rVV10 relaxation of a slab, 5 runs (80 to 176 atoms): 66 to 1,381 s each on 16 vCPUs (AMD EPYC, Intel Xeon).", "r²SCAN+rVV10 levels of a slab (176 atoms): 158 s on 16 vCPUs (AMD EPYC)."]}